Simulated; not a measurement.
{"formula": "Fe4Al2C", "space_group": "I4_1/amd", "property": "electric field gradients and quadrupole couplings", "method": {"name": "r²SCAN", "program": "dft", "known_error": "In our tests on 74 crystals, none a known magnet or with a U, 83 quadrupole couplings lay typically 10% from the measured ones, but small ones can be far off, and in four salts with nearly degenerate d orbitals Fe's Mössbauer splittings were mostly 1.6 to 3 times too large."}, "notes": ["The gradients are for atoms at rest. Vzz is the tensor's principal value of largest size. A coupling is the size of eQVzz/h, for the isotope's tabulated quadrupole moment Q (Stone, IAEA, INDC(NDS)-0833, 2021). A site's number counts its element's sites in the structure's order.", "The remaining notes are on the crystal's structure and ground state.", "r²SCAN puts the magnetic metals Cr, Fe and Co too low in energy beside many of their compounds, so one that has been made can seem unstable, most of all where that element is among its competing phases.", "r²SCAN can give a metal moments that are too large, or that the real one lacks, and can choose the wrong order."], "caution": "Some of these results are doubtful; see the notes after them.", "values": {"sites": {"Fe1": {"Vzz_1e21_V_per_m2": -10.6, "asymmetry": 0.68}, "Fe2": {"Vzz_1e21_V_per_m2": 5.44, "asymmetry": 0.9}, "Al": {"Vzz_1e21_V_per_m2": -1.5, "asymmetry": 0.07, "Vzz_axis": "at right angles to c", "isotope": "27Al", "quadrupole_coupling_size_MHz": 5.32, "highest_NQR_line_MHz": 1.6}, "C": {"Vzz_1e21_V_per_m2": -0.17, "asymmetry": 0.73}}}, "structure": {"origin_choice": 2, "cell": {"a": 3.831, "c": 21.593}, "sites": [["Fe", "8e", 0, 0.25, 0.1238], ["Fe", "8e", 0, 0.25, 0.7852], ["Al", "8e", 0, 0.25, 0.2947], ["C", "4a", 0, 0.75, 0.125]], "relaxed_in": "r²SCAN", "starting_structure": "a calculated one, made by putting other elements into a structure from the Materials Project or the Crystallography Open Database and relaxing it with the learned potential PET-OMat"}, "ground_state": {"method": "r²SCAN", "program": "dft", "energy_above_hull_meV_per_atom": 123, "magnetic_order": "ferrimagnetic", "kind_of_order_is_decided_in_this_method": false}, "notes_on_the_results": {"notes": ["Among the atoms of Al, Vzz lies along 2 different directions.", "By Löwdin's projections, Al's p orbital along the axis of Vzz holds 0.93 electrons, and the two across it 0.81 each on average. These counts move charge from anions to cations, so they compare only between sites with like neighbours, and to about 0.03 electron. In our tests an imbalance of under 0.2 electron followed the gradient poorly.", "At Fe1, Fe2 and C, a coarser mesh of k-points may change the gradient by up to a quarter, or by 0.04 × 10²¹ V/m² where it is small.", "The gradients are those of the magnetic state, whose order, uneven filling of the orbitals or slight distortion can give a site a gradient or an asymmetry that the structure's symmetry forbids. Where it makes a site's atoms differ, the largest is given. Vzz runs from −1.50 to −1.02 at Al, from −10.6 to −4.7 at Fe1, from −4.76 to +5.44 at Fe2 and from −0.17 to −0.05 at C. An NQR line leaves out the hyperfine field of that order, which would split it.", "Where the asymmetry is near 1, Vzz's sign and axis say little.", "The remaining notes are on the crystal's structure and ground state.", "The magnetic order is undecided, since the lowest states are too close to rank with confidence.", "In its magnetic order, a distortion strains the crystal by up to 0.5% and shifts atoms by up to 0.04 Å, which is averaged out in the structure that is given."]}, "run_times": {"this_property": ["r²SCAN single point with electric field gradients, 2 runs (14 atoms, spin-polarised): 83 s (640 k-points) and 2.5 min (1,152 k-points) on 16 vCPUs (AMD EPYC).", "r²SCAN single point (14 atoms, 640 k-points, spin-polarised): 1.8 min on 16 vCPUs (AMD EPYC).", "Together these used 90 vCPU-minutes."]}}